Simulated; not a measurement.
{"formula": "C22H14F2", "space_group": "P-1", "property": "spin–orbit splittings at the band edges", "method": {"name": "r²SCAN with spin–orbit coupling", "program": "dft", "known_error": "In our tests on 11 semiconductors with no atom heavier than tellurium, r²SCAN's split-off energies were typically 5% under the measured ones (in Carrier and Wei, arXiv:cond-mat/0403409), while its gaps are usually too narrow, and its spin splittings have had only one test against measurement (Sakano et al., arXiv:1205.3005)."}, "notes": ["The bands, and so the gap, were made self-consistent with spin–orbit coupling, with no atom moved.", "The crystal has an inversion, which with time reversal keeps every level twofold, so no band's spins are split.", "Coordinates of k are in the reciprocal axes of the conventional cell.", "The remaining notes are on the crystal's structure and ground state.", "In a crystal of molecules, the gap in r²SCAN+rVV10 was typically 35 to 45% narrower than by G₀W₀ in our tests."], "structure": {"cell": {"a": 8.346, "b": 9.147, "c": 11.003, "alpha": 87.93, "beta": 75.76, "gamma": 64.34}, "sites": [["C", "2i", 0.0148, 0.2693, 0.3254], ["C", "2i", 0.0231, 0.8216, 0.4044], ["C", "2i", 0.0265, 0.2452, 0.7866], ["C", "2i", 0.041, 0.2439, 0.1969], ["C", "2i", 0.07, 0.804, 0.2726], ["C", "2i", 0.1191, 0.2073, 0.5221], ["C", "2i", 0.153, 0.1774, 0.3845], ["C", "2i", 0.1711, 0.2794, 0.717], ["C", "2i", 0.2057, 0.1228, 0.1299], ["C", "2i", 0.2215, 0.2618, 0.5813], ["C", "2i", 0.2658, 0.3311, 0.7826], ["C", "2i", 0.3168, 0.0547, 0.3131], ["C", "2i", 0.322, 0.3995, 0.3073], ["C", "2i", 0.318, 0.8173, 0.8116], ["C", "2i", 0.3447, 0.0265, 0.1849], ["C", "2i", 0.3698, 0.2996, 0.5175], ["C", "2i", 0.3853, 0.3947, 0.1777], ["C", "2i", 0.3832, 0.8097, 0.6819], ["C", "2i", 0.4096, 0.3619, 0.7194], ["C", "2i", 0.4355, 0.2958, 0.3788], ["C", "2i", 0.436, 0.715, 0.8789], ["C", "2i", 0.4608, 0.3445, 0.5874], ["H", "2i", -0.0055, 0.258, 0.8885], ["H", "2i", 0.0645, 0.6833, 0.8497], ["H", "2i", 0.0986, 0.8624, 0.4512], ["H", "2i", 0.1132, 0.6349, 0.6204], ["H", "2i", 0.181, 0.83, 0.2194], ["H", "2i", 0.1819, 0.4841, 0.3531], ["H", "2i", 0.1795, 0.9025, 0.8595], ["H", "2i", 0.2227, 0.3436, 0.8847], ["H", "2i", 0.2929, 0.891, 0.6278], ["H", "2i", 0.2985, 0.4751, 0.1217], ["H", "2i", 0.4243, 0.9812, 0.3581], ["H", "2i", 0.4711, 0.9323, 0.1286], ["H", "2i", 0.4264, 0.6293, 0.4625], ["H", "2i", 0.4836, 0.4, 0.7695], ["F", "2i", 0.2319, 0.0959, 0.0046], ["F", "2i", 0.3745, 0.7212, 1.0057]], "relaxed_in": "r²SCAN+rVV10", "starting_structure": "a measured one from the Crystallography Open Database"}, "values": {"r²SCAN_gap_without_the_coupling_eV": 3.12, "r²SCAN_gap_with_the_coupling_eV": 3.12, "valence_top_at": "zone-boundary point k = (0.5, 0.5, 0.5)", "conduction_bottom_at": "zone-boundary point k = (0, 0.5, −0.5)", "valence_spin_splitting_meV": 0, "valence_spin_splitting_coefficient_α_eV_Å": 0, "conduction_spin_splitting_meV": 0, "conduction_spin_splitting_coefficient_α_eV_Å": 0}, "ground_state": {"method": "r²SCAN+rVV10", "program": "dft", "energy_above_hull_meV_per_atom": 194, "magnetic_order": "none"}, "notes_on_the_results": {"notes": ["Without the coupling, neither edge is a threefold level that lies clear of the other bands, so no split-off energy is given.", "The remaining notes are on the crystal's structure and ground state.", "Its volume ends 7% smaller than in the measured structure from which it began. The calculation leaves out thermal and zero-point expansion."]}, "run_times": {"this_property": ["r²SCAN single point, 2 runs (76 atoms): 20 s (18 k-points) and 27 s (60 k-points) on 16 vCPUs (Intel Xeon).", "r²SCAN single point with band energies, 3 runs (76 atoms, 18 k-points): from 30 s (bands at 29 k-points) to 37 s (bands at 15 k-points) on 16 vCPUs (Intel Xeon), summing to 1.7 min.", "r²SCAN+SOC single point with band energies (76 atoms, 18 k-points, with a search for the band edges over many further k-points): 48 s on 16 vCPUs (Intel Xeon).", "Together these used 52 vCPU-minutes."]}}